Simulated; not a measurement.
{"formula": "Sr2Pt4Zn3Ge", "space_group": "P-4m2", "property": "orbital make-up of the electronic states", "method": {"name": "r²SCAN, with Löwdin's projections of the states", "program": "our DFT code", "known_error": "In our tests on 61 crystals, our DFT code and VASP agreed within 0.05 eV on a centre and 1 point on a share nine times in ten, but another choice of orbitals often changes a share by 10 to 60% of itself, and typically moves a centre by 0.1 eV, or by 0.3 for an early metal's d and 0.7 for a metal's p."}, "notes": ["Our DFT code projects the states on free atoms' orbitals, made orthogonal by Löwdin's method, and our own script averages over energy, so counts and shares are approximate.", "A shell's centre is the mean energy of the middle 80% of its filled states, over all its element's atoms, and its marks are the means around their 10% and 90% points. Its count includes its share of the bonds, so a formally empty shell has one too.", "In our tests against measurement (in arXiv:1505.05245 and arXiv:2007.11150), r²SCAN put the d states of Zn and Cd 1.6 to 3.2 eV too high.", "Energies are from the Fermi level, and states are counted down to −12 eV, or −17 for Zn 3d, Ge 4s and Ge 4p. A shell may have gaps between its marks, so its centre is a mean and needn't be a level. Weight in a distant band can pull a mark far out, and the centre too.", "Densities of states are of both spins, and are converged to about 5%, except beside narrow peaks and in dips. Those at the Fermi level are averaged over about 0.1 eV, so beside a steep edge they take in its tail.", "The rest of the states lies in shells that aren't named, such as most elements' outer s, or in no orbital, as between the atoms. Most metals' empty p shells aren't projected on, so their neighbours' counts and shares take in part of that weight.", "The empty d shell of Sr is projected on for the shares, and not for the counts.", "The d shell of Sr is wide enough to take in part of the neighbours' states, so its weight at the Fermi level can be too high.", "These states are calculated without spin–orbit coupling, which would split Pt 5d."], "values": {"filled_shells": {"Pt 5d": {"electrons_per_atom": 9.3, "centre_eV": -3.26, "lower_mark_eV": -5.2, "upper_mark_eV": -1.9}, "Zn 3d": {"electrons_per_atom": 10.0, "centre_eV": -7.26, "lower_mark_eV": -7.5, "upper_mark_eV": -6.6}, "Ge 4s": {"electrons_per_atom": 1.6, "centre_eV": -8.89, "lower_mark_eV": -10.5, "upper_mark_eV": -2.0}, "Ge 4p": {"electrons_per_atom": 3.1, "centre_eV": -3.69, "lower_mark_eV": -6.6, "upper_mark_eV": -0.4}}, "states_at_the_fermi_level_per_eV_per_atom": 0.42, "mean_states_per_eV_per_atom_in_ranges_from_the_fermi_level": {"−1.5 to 0 eV": 0.33, "−0.3 to 0 eV": 0.47, "0 to 0.3 eV": 0.36, "0 to 1.5 eV": 0.4}, "shares_at_the_fermi_level_percent": {"Pt 5d": 23, "Sr 4d": 20, "Ge 4p": 19, "Ge 4s": 1, "Zn 3d": 1, "the rest": 36}, "states_at_the_fermi_level_per_eV_per_atom_of_its_element": {"Sr 4d": 0.42, "Pt 5d": 0.24, "Zn 3d": 0.009, "Ge 4s": 0.042, "Ge 4p": 0.81}}, "structure": {"cell": {"a": 4.368, "c": 10.224}, "sites": [["Sr", "2g", 0, 0.5, 0.2421], ["Pt", "1a", 0, 0, 0], ["Pt", "1b", 0.5, 0.5, 0], ["Pt", "2g", 0, 0.5, 0.6222], ["Zn", "1c", 0.5, 0.5, 0.5], ["Zn", "2g", 0, 0.5, 0.8704], ["Ge", "1d", 0, 0, 0.5]], "relaxed_in": "r²SCAN", "starting_structure": "a calculated one from the Alexandria database"}, "ground_state": {"method": "r²SCAN", "program": "our DFT code", "energy_above_hull_meV_per_atom": 50, "magnetic_order": "none"}, "notes_on_the_results": {"notes": ["Within 1.5 eV of the Fermi level the density of states, per eV and atom and averaged over about 0.1 eV, is highest (0.49) at −0.10 eV. Within 1.5 eV of the Fermi level it is lowest (0.20) at −0.55 eV."]}, "run_times": {"this_property": ["Our DFT code, r²SCAN single point with density of states, 2 runs (10 atoms, 256 k-points, 1,575-point k-mesh for the density of states): 30 to 32 s each on 16 vCPUs (AMD EPYC).", "Of these, the runs added for the analysis of the shells (methods run: r²SCAN) used 8.5 vCPU-minutes.", "Of these, the runs added for the analysis of the Fermi level (methods run: r²SCAN) used 8.0 vCPU-minutes.", "A calculation may also rest on runs that weren't added for it."]}}